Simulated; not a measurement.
{"subject": "A step of wet etching: the Al–Sb bond of Al(OH)₂(H₂O)–SbH₂, attacked in water by HBr, with 3 further water molecules", "context": "The cluster is a free molecule that stands for one site of AlSb, with no lattice to hold it. A metal starts with at most four neighbours here, fewer than it has in many solids, and so may react far more easily than its film. Its levels include its uptake of water, which is taken to be fast, so they aren't like for like with a nonmetal's. It can take up only the case's own few waters, which it shares with any second metal, so it may still have too few. The etchant is met in hydrobromic acid. Clusters and etchants are crossed systematically, so this needn't be a workable etch, and one step's rate isn't a film's etch rate.", "cluster_smiles": "[OH][Al:1]([OH])(<-[OH2])[SbH2:2]", "etchant_smiles": "[BrH:3]", "numbered_atoms": "1 is the centre, 2 leaves it, and 3 or an atom like it attacks. Protons on N, O, S and halogens are free to move, so the names are of the starting forms.", "total_charge": 0, "method": {"search": "A learned potential (OrbMol-v2), with a correction for the solvent that we fitted to DFT, searched at random for the complexes, intermediates and saddles, with protons passing directly or by way of the other molecules. It kept only paths on which the named etchant breaks the named bond, though a water may bind the centre too, and which leave the cluster's other bonds whole. So an attack by another of the molecules, on another bond or on a capping group may be faster. Most of that search ran on a quicker network that we taught to copy the potential, which then refined the lowest. A second search tried more of the waters on each metal, and other ways of sharing them and their protons, at the minima and saddles of the likelier paths, and a third did so again at those that then seemed to decide the barrier. DFT converged those that seemed clearly lower, and ωB97M-V chose among them. B3LYP-D4 binds each of a metal's ligands about 10 kJ/mol more weakly than ωB97M-V. That, and its liking for H₃O⁺, were then allowed for in choosing those forms, the paths and the side wells. All structures are closed shells, so no path by way of radicals, or of the solid's own electrons and holes, was searched.", "structures_and_vibrations": "B3LYP-D4 in PySCF, in a C-PCM continuum of water with SMD's radii (but at least 2 Å for metals), then converged the lowest candidates, followed each saddle downhill to both its ends by relaxations in short steps, and gave the vibrations, by differences of its forces. Its basis is def2-SVP on H to F, and def2-TZVP on heavier atoms without the main groups' f functions, with diffuse functions on N, chalcogens and halogens. Every structure, vibration and energy here is from DFT or beyond. ", "energies": "Final energies are single points by PySCF, in the def2-TZVPD basis with density fitting, in SMD's continuum of water at 25 °C, with SMD18's radii for Br and I and at least 2 Å for each metal. Elements past Kr have def2's scalar-relativistic core potentials, and there is no other relativity, no spin–orbit coupling and no counterpoise correction. The second continuum is C-PCM, with 1.2 times the van der Waals radii (1.32 Å for H, and at least 2.4 Å for metals) and no surface tensions. The values in a vacuum are on the same structures. There most ions with two or more negative charges don't bind their last electrons, which only the basis holds in. CCSD(T) is a composite estimate of its basis limit in a vacuum, with ωB97M-V's solvation energy added: Hartree–Fock in quadruple zeta, MP2's correlation extrapolated from triple and quadruple zeta (both by PySCF), and Psi4's DLPNO-CCSD(T) less its local MP2 in triple zeta, with its normal cut-offs, but for a tight one on pairs and looser ones on triples. The bases are jun-cc-pV(n+d)Z for H, B to F and Al to Cl, cc-pwCVnZ for the d block, and aug-cc-pwCVnZ less its highest diffuse shell for the heavier p block, with core potentials from Cu on. The d block's outer cores and the heavier p block's d shells are correlated, and other cores are frozen. On 14 small reactions of ours, the local approximation was 0.014 eV (0.6% of their mean size) from canonical CCSD(T) on average, and at most 0.04 eV (3%), and bound every complex a little too weakly.", "charges_and_bond_orders": "Charges, Wiberg's bond orders (both in intrinsic atomic orbitals) and frontier levels are ωB97M-V's in SMD. Atoms are numbered by their lines in that point's own structure, and angles are in degrees.", "free_energies": "A free energy adds to each method's energy the zero-point and thermal terms of a rigid rotor and harmonic oscillator, with Grimme's free-rotor entropy for soft modes, at 1 mol/L. Each state is the lowest arrangement that was found for it, with no symmetry number or entropy of conformers, so values are for one bond. Changes of conformer and of hydrogen bonds, the moves of protons away from an intermediate's centre or within the reactants' and products' complexes, and a metal's uptake of water are all taken to be fast.", "barriers_and_rates": "The barrier is the largest rise in free energy along the path, from the separate reactants, their complex, or any intermediate that is reached before that rise's top. B3LYP-D4, with estimated thermal terms, judges which minima off the path are so reached. But where such a minimum seemed deep enough to raise the barrier, and its way in lay within about 30 kJ/mol of that top, ωB97M-V at 25 °C settles it for all methods. Every method's barrier is along the path that is lowest by ωB97M-V, which needn't be its own lowest. Rates are Eyring's, with no tunnelling or recrossing. The continuum is that of pure water at 25 °C at every temperature, which is a rough stand-in for a hot or concentrated bath, and its own entropy is counted in the energy. Bringing molecules together costs a gas's entropy here, so a barrier from the separate reactants probably grows too fast with temperature, by roughly 15 kJ/mol in 100 K, and these rates give no reliable activation energy."}, "known_errors": "These calculations missed their check against measurements, in every method. On 31 measured rates of molecules in water, ωB97M-V's barriers are 13 kJ/mol (17%) off on average, which is over a hundredfold in rate. It orders 49 of 53 clearly different pairs of molecules' rates rightly, but its differences are about as far off as the measured ones are large. Against 19 etch rates of Si, Ge and their compounds, each taken as one site's barrier, it's 27 kJ/mol (30%) off, and orders only 16 of 21 clear pairs rightly, so it doesn't predict selectivities. Its 22 activation energies are 30 kJ/mol (51%) too low on average. No molecule tested an oxidation, fluoride's attack on Si, or any bond of Si or Ge but Si–O, and nothing tested HfO₂, ZrO₂, a low-k film or any III–V compound but AlN. For metals, ωB97M-V's barriers are 15 kJ/mol (29%) too low on average for eight exchanges on dissolved Al and Ga. Against nine etch rates of metals' oxides they are 44 (54%) too low, and order only 8 of 14 clear pairs rightly. In our own tests, three new searches in place of the one, with an earlier and less thorough way of following them up, moved 102 barriers by 4 kJ/mol (6%) on average, 13 of them by over 10, and by at most 26. Converging and vibrating the structures again in a triple-zeta basis on every atom moved 21 smaller cases' barriers by 1.2 kJ/mol (1.4%) on average, and by at most 4. The forces leave out the grid's response. Adding it, on a finer grid, moved 34 structures' free energies by 0.3 kJ/mol on average (0.4% of a typical barrier), and by at most 3.", "separate_reactants": {"about": "The zero of every level is the cluster alone at 1 mol/L, and the etchant together with its waters at 1 mol/L, each in the continuum. That leaves out the coming together of Br⁻ and H₃O⁺ from a dilute bath, whose free energy is +25 kJ/mol by ωB97M-V at 1 mol/L, from three waters round each. Its metal has taken up no more water there, so the other levels include any that it then binds.", "cluster": {"centre": "Al2", "centre's_charge": 1.28, "centre's_neighbours": [{"atoms": "Al2–Sb5", "group": "SbH₂, which leaves", "length_ang": 2.67, "bond_order": 0.86, "charge": -0.09}, {"atoms": "Al2–O1", "group": "OH", "length_ang": 1.747, "bond_order": 0.64, "charge": -0.99, "hydrogen_bonds_accepted": 0, "angle_from_the_leaving_atom": 115}, {"atoms": "Al2–O3", "group": "OH", "length_ang": 1.747, "bond_order": 0.65, "charge": -0.99, "hydrogen_bonds_accepted": 0, "angle_from_the_leaving_atom": 119}, {"atoms": "Al2–O4", "group": "OH₂", "length_ang": 1.916, "bond_order": 0.35, "charge": -0.7, "hydrogen_bonds_accepted": 0, "angle_from_the_leaving_atom": 108}], "highest_filled_eV": -8.032, "lowest_empty_eV": 0.6}, "etchant_with_its_waters": {"molecules": "Br⁻ + H₃O⁺ + 2 H₂O", "highest_filled_eV": -9.061}}, "mechanism": "binding first: the metal takes a new group, beside its waters or in place of one, and the bond breaks afterwards", "lowest_path_found": [{"point": "the reactants' complex", "molecules": "AlSbH₇O₃⁺ + Br⁻ + 3 H₂O", "free_energy_at_25_C_kJ_per_mol": {"ωB97M-V": -15.7, "PBE0-D3(BJ)": -20.8, "r²SCAN-D4": -19.5, "LC-ωPBE-D3(BJ)": -15.2, "ωB97M-V in C-PCM": -22.7}, "energy_without_thermal_terms_by_ωB97M-V_kJ_per_mol": -80.4, "centre": "Al2", "centre's_charge": 1.26, "centre's_neighbours": [{"atoms": "Al2–Sb5", "group": "SbH₂, which leaves", "length_ang": 2.646, "bond_order": 0.94, "charge": -0.01}, {"atoms": "Al2–O1", "group": "OH₂", "length_ang": 1.842, "bond_order": 0.44, "charge": -0.74, "hydrogen_bonds_accepted": 0, "angle_from_the_leaving_atom": 116}, {"atoms": "Al2–O3", "group": "OH", "length_ang": 1.747, "bond_order": 0.63, "charge": -0.93, "hydrogen_bonds_accepted": 1, "angle_from_the_leaving_atom": 119}, {"atoms": "Al2–O4", "group": "OH₂", "length_ang": 1.85, "bond_order": 0.43, "charge": -0.74, "hydrogen_bonds_accepted": 0, "angle_from_the_leaving_atom": 110}]}, {"point": "saddle 1", "what": "Between the two ends of its descents, Al2–Br6 forms.", "unstable_mode_per_cm": "48i", "that_mode_mostly_changes": ["Al2–Br6"], "free_energy_at_25_C_kJ_per_mol": {"ωB97M-V": -6.9, "PBE0-D3(BJ)": -7.8, "r²SCAN-D4": -5.1, "LC-ωPBE-D3(BJ)": -6.5, "ωB97M-V in C-PCM": -21.9}, "energy_without_thermal_terms_by_ωB97M-V_kJ_per_mol": -76.3, "centre": "Al2", "centre's_charge": 1.13, "centre's_neighbours": [{"atoms": "Al2–Sb5", "group": "SbH₂, which leaves", "length_ang": 2.653, "bond_order": 0.92, "charge": -0.02}, {"atoms": "Al2–O1", "group": "OH₂", "length_ang": 1.872, "bond_order": 0.41, "charge": -0.74, "hydrogen_bonds_accepted": 0, "angle_from_the_leaving_atom": 117}, {"atoms": "Al2–O3", "group": "OH", "length_ang": 1.763, "bond_order": 0.6, "charge": -0.93, "hydrogen_bonds_accepted": 1, "angle_from_the_leaving_atom": 125}, {"atoms": "Al2–O4", "group": "OH₂", "length_ang": 1.876, "bond_order": 0.41, "charge": -0.73, "hydrogen_bonds_accepted": 0, "angle_from_the_leaving_atom": 103}, {"atoms": "Al2–Br6", "group": "Br", "length_ang": 3.009, "bond_order": 0.31, "charge": -0.73, "hydrogen_bonds_accepted": 0, "angle_from_the_leaving_atom": 84}]}, {"point": "intermediate 1", "what": "an intermediate with the bond whole, and a new group other than water on the metal", "molecules": "AlSbH₅O₂Br + 4 H₂O", "free_energy_at_25_C_kJ_per_mol": {"ωB97M-V": -10.2, "PBE0-D3(BJ)": -18.0, "r²SCAN-D4": -12.2, "LC-ωPBE-D3(BJ)": -16.0, "ωB97M-V in C-PCM": -19.5}, "energy_without_thermal_terms_by_ωB97M-V_kJ_per_mol": -73.3, "centre": "Al2", "centre's_charge": 1.01, "centre's_neighbours": [{"atoms": "Al2–Sb5", "group": "SbH₂, which leaves", "length_ang": 2.657, "bond_order": 0.91, "charge": -0.02}, {"atoms": "Al2–O1", "group": "OH", "length_ang": 1.772, "bond_order": 0.56, "charge": -0.9, "hydrogen_bonds_accepted": 2, "angle_from_the_leaving_atom": 113}, {"atoms": "Al2–O3", "group": "OH₂", "length_ang": 1.838, "bond_order": 0.45, "charge": -0.76, "hydrogen_bonds_accepted": 0, "angle_from_the_leaving_atom": 108}, {"atoms": "Al2–Br6", "group": "Br", "length_ang": 2.364, "bond_order": 0.83, "charge": -0.44, "hydrogen_bonds_accepted": 0, "angle_from_the_leaving_atom": 118}]}, {"point": "saddle 2", "what": "Between the two ends of its descents, Al2–Sb5 breaks.", "unstable_mode_per_cm": "112i", "that_mode_mostly_changes": ["Al2–Sb5"], "free_energy_at_25_C_kJ_per_mol": {"ωB97M-V": 14.5, "PBE0-D3(BJ)": 27.0, "r²SCAN-D4": 23.5, "LC-ωPBE-D3(BJ)": 21.4, "ωB97M-V in C-PCM": 5.5}, "energy_without_thermal_terms_by_ωB97M-V_kJ_per_mol": -52.7, "centre": "Al2", "centre's_charge": 1.23, "centre's_neighbours": [{"atoms": "Al2–Sb5", "group": "SbH₂, which leaves", "length_ang": 3.393, "bond_order": 0.28, "charge": -0.45}, {"atoms": "Al2–O1", "group": "OH", "length_ang": 1.778, "bond_order": 0.56, "charge": -0.95, "hydrogen_bonds_accepted": 1, "angle_from_the_leaving_atom": 81}, {"atoms": "Al2–O3", "group": "OH₂", "length_ang": 1.948, "bond_order": 0.35, "charge": -0.71, "hydrogen_bonds_accepted": 0, "angle_from_the_leaving_atom": 78}, {"atoms": "Al2–O4", "group": "OH₂", "length_ang": 1.976, "bond_order": 0.33, "charge": -0.69, "hydrogen_bonds_accepted": 0, "angle_from_the_leaving_atom": 79}, {"atoms": "Al2–Br6", "group": "Br", "length_ang": 2.41, "bond_order": 0.74, "charge": -0.5, "hydrogen_bonds_accepted": 0, "angle_from_the_leaving_atom": 170}, {"atoms": "Al2–O7", "group": "OH₂", "length_ang": 1.913, "bond_order": 0.38, "charge": -0.72, "hydrogen_bonds_accepted": 0, "angle_from_the_leaving_atom": 89}]}, {"point": "intermediate 2", "what": "an intermediate with the bond broken, and a new group other than water on the metal", "molecules": "AlH₉O₅Br⁺ + SbH₂⁻ + H₂O", "free_energy_at_25_C_kJ_per_mol": {"ωB97M-V": -16.6, "PBE0-D3(BJ)": -2.3, "r²SCAN-D4": -12.5, "LC-ωPBE-D3(BJ)": -6.9, "ωB97M-V in C-PCM": -24.4}, "energy_without_thermal_terms_by_ωB97M-V_kJ_per_mol": -90.5, "centre": "Al2", "centre's_charge": 1.33, "centre's_neighbours": [{"atoms": "Al2–Sb5", "group": "SbH₂, which leaves", "length_ang": 4.481, "bond_order": 0, "charge": -0.46}, {"atoms": "Al2–O1", "group": "OH", "length_ang": 1.788, "bond_order": 0.55, "charge": -0.95, "hydrogen_bonds_accepted": 1, "angle_from_the_leaving_atom": 132}, {"atoms": "Al2–O3", "group": "OH₂", "length_ang": 1.928, "bond_order": 0.37, "charge": -0.71, "hydrogen_bonds_accepted": 0, "angle_from_the_leaving_atom": 47}, {"atoms": "Al2–O4", "group": "OH₂", "length_ang": 1.972, "bond_order": 0.33, "charge": -0.69, "hydrogen_bonds_accepted": 0, "angle_from_the_leaving_atom": 56}, {"atoms": "Al2–Br6", "group": "Br", "length_ang": 2.541, "bond_order": 0.63, "charge": -0.57, "hydrogen_bonds_accepted": 0, "angle_from_the_leaving_atom": 119}, {"atoms": "Al2–O7", "group": "OH₂", "length_ang": 1.953, "bond_order": 0.35, "charge": -0.71, "hydrogen_bonds_accepted": 0, "angle_from_the_leaving_atom": 57}, {"atoms": "Al2–O8", "group": "OH₂", "length_ang": 1.977, "bond_order": 0.32, "charge": -0.69, "hydrogen_bonds_accepted": 0, "angle_from_the_leaving_atom": 118}]}, {"point": "saddle 3", "what": "Between the two ends of its descents, H17 moves from O3 to Sb5.", "unstable_mode_per_cm": "1225i", "that_mode_mostly_changes": ["O3–H17", "Sb5–H17"], "free_energy_at_25_C_kJ_per_mol": {"ωB97M-V": -6.6, "PBE0-D3(BJ)": -3.1, "r²SCAN-D4": -15.5, "LC-ωPBE-D3(BJ)": -0.9, "ωB97M-V in C-PCM": -11.2}, "energy_without_thermal_terms_by_ωB97M-V_kJ_per_mol": -61.4, "centre": "Al2", "centre's_charge": 1.38, "centre's_neighbours": [{"atoms": "Al2–Sb5", "group": "SbH₂, which leaves", "length_ang": 4.386, "bond_order": 0, "charge": -0.22}, {"atoms": "Al2–O1", "group": "OH", "length_ang": 1.747, "bond_order": 0.65, "charge": -0.99, "hydrogen_bonds_accepted": 0, "angle_from_the_leaving_atom": 142}, {"atoms": "Al2–O3", "group": "OH₂", "length_ang": 1.82, "bond_order": 0.47, "charge": -0.8, "hydrogen_bonds_accepted": 0, "angle_from_the_leaving_atom": 42}, {"atoms": "Al2–O4", "group": "OH₂", "length_ang": 1.853, "bond_order": 0.42, "charge": -0.73, "hydrogen_bonds_accepted": 0, "angle_from_the_leaving_atom": 83}, {"atoms": "Al2–Br6", "group": "Br", "length_ang": 2.566, "bond_order": 0.6, "charge": -0.58, "hydrogen_bonds_accepted": 0, "angle_from_the_leaving_atom": 118}, {"atoms": "Al2–O7", "group": "OH₂", "length_ang": 1.931, "bond_order": 0.35, "charge": -0.71, "hydrogen_bonds_accepted": 0, "angle_from_the_leaving_atom": 58}], "other_changing_bonds": [{"atoms": "O3–H17", "length_ang": 1.23, "bond_order": 0.4}, {"atoms": "Sb5–H17", "length_ang": 2.046, "bond_order": 0.52}]}, {"point": "the products' complex", "molecules": "AlH₄O₃Br + SbH₃ + 3 H₂O", "free_energy_at_25_C_kJ_per_mol": {"ωB97M-V": -77.7, "PBE0-D3(BJ)": -71.0, "r²SCAN-D4": -78.2, "LC-ωPBE-D3(BJ)": -77.7, "ωB97M-V in C-PCM": -71.8}, "energy_without_thermal_terms_by_ωB97M-V_kJ_per_mol": -127.9, "centre": "Al2", "centre's_charge": 1.35, "centre's_neighbours": [{"atoms": "Al2–Sb5", "group": "SbH₃, which leaves", "length_ang": 4.167, "bond_order": 0, "charge": 0.35}, {"atoms": "Al2–O1", "group": "OH", "length_ang": 1.745, "bond_order": 0.61, "charge": -0.94, "hydrogen_bonds_accepted": 1}, {"atoms": "Al2–O3", "group": "OH", "length_ang": 1.743, "bond_order": 0.62, "charge": -0.94, "hydrogen_bonds_accepted": 1}, {"atoms": "Al2–O4", "group": "OH₂", "length_ang": 1.834, "bond_order": 0.43, "charge": -0.76, "hydrogen_bonds_accepted": 0}, {"atoms": "Al2–Br6", "group": "Br", "length_ang": 2.34, "bond_order": 0.84, "charge": -0.44, "hydrogen_bonds_accepted": 0}]}], "another_path": {"mechanism": "direct: no adduct of the new group was found to lie on the path", "points": ["the reactants' complex", {"point": "saddle 4", "what": "Between the two ends of its descents, Al2–Br6 forms and Al2–Sb5 breaks.", "unstable_mode_per_cm": "72i", "that_mode_mostly_changes": ["Al2–Sb5"], "free_energy_at_25_C_kJ_per_mol": {"ωB97M-V": 18.9, "PBE0-D3(BJ)": 31.3, "r²SCAN-D4": 28.1, "LC-ωPBE-D3(BJ)": 25.8, "ωB97M-V in C-PCM": 10.7}, "energy_without_thermal_terms_by_ωB97M-V_kJ_per_mol": -46.0, "centre": "Al2", "centre's_charge": 1.25, "centre's_neighbours": [{"atoms": "Al2–Sb5", "group": "SbH₂, which leaves", "length_ang": 3.475, "bond_order": 0.26, "charge": -0.46}, {"atoms": "Al2–O1", "group": "OH", "length_ang": 1.765, "bond_order": 0.6, "charge": -0.99, "hydrogen_bonds_accepted": 0, "angle_from_the_leaving_atom": 82}, {"atoms": "Al2–O3", "group": "OH₂", "length_ang": 1.904, "bond_order": 0.37, "charge": -0.72, "hydrogen_bonds_accepted": 0, "angle_from_the_leaving_atom": 89}, {"atoms": "Al2–O4", "group": "OH₂", "length_ang": 1.911, "bond_order": 0.37, "charge": -0.72, "hydrogen_bonds_accepted": 0, "angle_from_the_leaving_atom": 76}, {"atoms": "Al2–Br6", "group": "Br", "length_ang": 2.416, "bond_order": 0.73, "charge": -0.51, "hydrogen_bonds_accepted": 0, "angle_from_the_leaving_atom": 168}, {"atoms": "Al2–O7", "group": "OH₂", "length_ang": 1.992, "bond_order": 0.33, "charge": -0.69, "hydrogen_bonds_accepted": 0, "angle_from_the_leaving_atom": 77}]}, "intermediate 2", "saddle 3", "the products' complex"], "barrier_at_25_C_kJ_per_mol": {"ωB97M-V": 34.6, "PBE0-D3(BJ)": 52.1, "r²SCAN-D4": 47.7, "LC-ωPBE-D3(BJ)": 41.8, "ωB97M-V in C-PCM": 33.4}}, "net_reaction": {"about": "That bond's reaction with the neutral reagent, between separate molecules in the continuum with no explicit water, each at 1 mol/L but for water, which is pure. Against eight measured equilibria, ωB97M-V's net reactions are 28 kJ/mol (109%) too favourable for the four in which HF replaces a borate's OH, and 6 (47%) off on average for the rest.", "smiles": "Br + [OH][Al]([OH])(<-[OH2])[SbH2] >> [OH][Al]([OH])(<-[OH2])[Br] + [SbH3]", "free_energy_at_25_C_kJ_per_mol": {"ωB97M-V": -123.7, "PBE0-D3(BJ)": -114.2, "r²SCAN-D4": -123.1, "LC-ωPBE-D3(BJ)": -117.5, "CCSD(T)": -120.6, "ωB97M-V in C-PCM": -118.3}, "energy_without_thermal_terms_by_ωB97M-V_kJ_per_mol": -123.0}, "other_saddles_or_held_points": {"about": "These are the structures' own B3LYP-D4 energies, with no thermal terms, above the reactants' complex. None is on the paths above.", "list": [{"between": ["the products' complex", "an intermediate with the bond whole, and no new group other than water on the metal"], "is_a_saddle": true, "energy_kJ_per_mol": 28.6, "changing_bonds_ang": ["Al–Sb 2.79", "Al–Br 3.27"]}, {"between": ["the reactants' complex", "an intermediate with the bond whole, and no new group other than water on the metal"], "is_a_saddle": true, "energy_kJ_per_mol": 76.6, "changing_bonds_ang": ["Sb–H 1.92", "O–H 1.30"]}]}, "starts_in_the_search": 9011, "doubts": ["Some of these results are doubtful; see the notes after them."], "series": ["Al(OH)₂(H₂O) bound to an element of group V, in which what changes is the group that leaves", "M(OH)₂(H₂O)–SbH₂, in which what changes is the element M", "Al(OH)₂(H₂O)–SbH₂ with each etchant"], "structures_ang": {"the separate cluster": ["O 2.089 0.196 0.515", "Al 0.450 0.188 -0.092", "O 0.318 0.908 -1.678", "O -0.351 1.629 0.884", "Sb -0.935 -2.030 0.450", "H 2.297 -0.392 1.254", "H 0.260 0.312 -2.437", "H -1.242 1.931 0.632", "H -0.315 1.627 1.857", "H -0.281 -2.863 -0.909", "H -2.290 -1.507 -0.477"], "the reactants' complex": ["O -0.930 -0.678 -1.071", "Al 0.231 -1.371 0.180", "O -0.677 -1.345 1.672", "O 1.400 0.062 0.216", "Sb 1.504 -3.585 -0.513", "Br 2.687 0.918 -2.561", "O 0.153 2.253 0.828", "O -1.611 1.067 2.443", "O -0.486 1.691 -1.827", "H -0.824 0.298 -1.421", "H -0.398 -1.924 2.395", "H 0.995 0.947 0.519", "H 1.900 0.269 -0.631", "H 0.018 -4.409 -0.792", "H 1.583 -3.093 -2.160", "H 0.420 1.591 -2.202", "H 0.612 2.992 1.257", "H -0.545 1.932 1.467", "H -2.536 1.137 2.163", "H -1.330 0.144 2.198", "H -1.834 -1.004 -1.211", "H -0.332 2.108 -0.949"], "saddle 1": ["O -1.286 -0.916 0.593", "Al -1.133 0.473 -0.654", "O 0.171 0.181 -1.803", "O -0.147 1.613 0.462", "Sb -3.314 1.896 -1.161", "Br -2.546 -1.696 -2.189", "O 2.334 1.339 1.043", "O 0.923 -1.862 1.470", "O 2.338 -0.809 -0.588", "H -1.784 -1.651 0.178", "H -0.095 -0.416 -2.519", "H -0.601 2.162 1.120", "H 0.838 1.505 0.734", "H -4.287 0.938 -0.115", "H -3.042 3.047 0.100", "H 3.008 -1.159 -1.194", "H 2.536 0.543 0.489", "H 2.466 1.055 1.962", "H 0.911 -2.831 1.499", "H -0.414 -1.315 0.979", "H 1.577 -0.475 -1.145", "H 1.547 -1.622 0.738"], "intermediate 1": ["O -0.818 0.683 1.039", "Al 0.422 1.381 -0.016", "O 0.785 0.018 -1.195", "O 0.153 -1.676 2.062", "Sb 2.672 1.990 1.260", "Br -0.547 3.045 -1.386", "O 1.871 -2.006 -0.006", "O -1.244 -0.896 -2.505", "O -2.795 -0.619 -0.312", "H -1.160 1.242 1.753", "H 1.249 -0.797 -0.793", "H -0.227 -0.813 1.757", "H 0.609 -1.470 2.892", "H 1.936 3.329 2.054", "H 3.244 3.003 -0.008", "H 0.017 -0.332 -1.771", "H 1.283 -1.992 0.797", "H 1.692 -2.852 -0.445", "H -2.130 -0.113 0.223", "H -1.535 -0.304 -3.216", "H -1.921 -0.798 -1.782", "H -3.555 -0.024 -0.402"], "saddle 2": ["O 2.089 -0.715 0.099", "Al 0.574 -0.453 -0.793", "O -1.340 -0.233 -1.078", "O 0.209 -2.393 -0.875", "Sb -0.697 -1.030 2.299", "Br 1.161 -0.304 -3.126", "O 0.697 1.410 -0.377", "O -1.714 2.426 -1.109", "O 2.237 1.357 1.787", "H 2.366 -1.629 0.244", "H -1.741 -0.532 -0.228", "H -0.117 -2.704 -0.002", "H 2.342 0.475 1.340", "H -0.226 -2.690 2.117", "H -2.364 -1.507 2.311", "H 1.700 1.168 2.573", "H -1.643 0.709 -1.195", "H -0.092 1.990 -0.496", "H -1.789 2.938 -1.931", "H -2.377 2.800 -0.506", "H -0.439 -2.706 -1.532", "H 1.165 1.622 0.480"], "intermediate 2": ["O 1.363 1.136 1.154", "Al -0.284 0.684 0.624", "O -2.020 0.223 -0.076", "O -0.094 -1.199 1.179", "Sb -1.831 -2.790 -1.748", "Br -1.406 1.273 2.825", "O 0.395 0.215 -1.147", "O -0.627 2.498 -0.083", "O 3.023 0.297 -0.717", "H -1.536 2.774 -0.289", "H -2.750 0.235 0.568", "H 1.391 0.142 -1.177", "H -0.436 -1.883 0.557", "H -0.841 -3.405 -0.459", "H -0.401 -2.203 -2.540", "H 0.033 -0.594 -1.569", "H -2.097 -0.660 -0.591", "H 3.416 -0.564 -0.506", "H -0.205 3.240 0.382", "H 0.814 -1.460 1.409", "H 2.619 0.623 0.134", "H 1.472 1.419 2.071"], "saddle 3": ["O 1.004 2.523 1.175", "Al -0.192 1.251 1.095", "O -1.909 1.423 0.515", "O 0.299 -0.479 1.537", "Sb -2.911 -0.792 -1.674", "Br -0.954 1.555 3.527", "O 0.301 0.899 -0.738", "O 0.656 -2.269 -0.236", "O 2.516 -0.469 -1.318", "H 1.335 -1.812 -0.780", "H -2.590 1.542 1.198", "H 3.297 -0.356 -0.752", "H 0.106 -0.848 2.414", "H -2.241 -2.118 -0.790", "H -1.422 -0.617 -2.546", "H -0.342 0.405 -1.289", "H -2.349 0.602 -0.286", "H 1.190 0.489 -0.934", "H -0.158 -2.254 -0.770", "H 0.427 -1.237 0.847", "H 2.844 -0.395 -2.229", "H 1.094 2.957 2.034"], "the products' complex": ["O 0.146 -1.669 0.527", "Al -0.106 -0.350 1.642", "O 1.390 0.240 2.314", "O -0.706 1.146 0.766", "Sb -3.028 -0.914 -1.275", "Br -1.747 -0.861 3.230", "O 2.948 1.785 0.716", "O 0.876 -0.742 -1.949", "O 0.871 1.816 -1.027", "H -0.599 -2.254 0.329", "H 1.936 -0.375 2.824", "H -0.059 1.491 -0.022", "H -1.607 1.115 0.398", "H -4.461 -1.496 -2.028", "H -2.630 -2.487 -0.709", "H -2.122 -1.153 -2.717", "H 3.120 2.625 1.169", "H 2.421 1.243 1.360", "H 0.622 -1.123 -1.068", "H 0.088 -0.868 -2.501", "H 1.705 1.894 -0.493", "H 0.941 0.935 -1.484"], "saddle 4": ["O -0.900 -2.650 0.590", "Al -0.541 -1.107 -0.189", "O 1.170 -1.143 0.645", "O -0.380 0.789 -0.361", "Sb -1.878 0.115 2.777", "Br 0.114 -1.566 -2.468", "O -2.463 -0.850 -0.642", "O 1.668 2.066 -1.473", "O 3.221 0.224 -0.149", "H -1.773 -3.026 0.420", "H 1.481 -2.015 0.934", "H -0.631 1.212 0.488", "H 0.410 1.266 -0.755", "H -2.342 1.778 2.620", "H -3.389 -0.366 2.064", "H 2.803 0.969 -0.640", "H -2.673 -0.140 -1.274", "H -2.959 -0.627 0.177", "H 1.651 2.024 -2.443", "H 1.722 3.012 -1.256", "H 1.979 -0.601 0.354", "H 3.709 0.636 0.581"]}, "notes_on_the_results": {"doubts": ["The structures' own method gives a barrier 34 kJ/mol higher, so ωB97M-V's own saddle may lie elsewhere."]}, "run_times": ["search by a learned potential (OrbMol-v2) plus a model of solvation, 7 runs (11 to 22 atoms): 68 to 1,506 s each on 16 vCPUs (AMD EPYC, Intel Xeon).", "convergence of saddles, with the descents to their ends, by B3LYP-D4 in C-PCM water, in PySCF, 9 runs (22 atoms): 390 to 1,190 s each on 8 vCPUs (AMD EPYC, Intel Xeon).", "relaxation of the lowest candidates by B3LYP-D4 in C-PCM water, in PySCF, 7 runs (22 atoms): 36 to 589 s each on 8 vCPUs (AMD EPYC, Intel Xeon).", "vibrations by B3LYP-D4 in C-PCM water, in PySCF, 13 runs (22 atoms): 538 to 832 s each on 16 vCPUs (AMD EPYC, Intel Xeon).", "def2-TZVPD single points in PySCF, in four functionals in SMD water, and in ωB97M-V also in C-PCM and a vacuum, 19 runs (2 to 22 atoms): 16 to 898 s each on 4 vCPUs (AMD EPYC, Intel Xeon).", "relaxation of the lowest candidates by B3LYP-D4 in C-PCM water, in PySCF, 5 runs (2 to 11 atoms): 12 to 160 s each on 4 vCPUs (AMD EPYC).", "vibrations by B3LYP-D4 in C-PCM water, in PySCF, 5 runs (2 to 11 atoms): 7 to 268 s each on 4 vCPUs (AMD EPYC, Intel Xeon).", "search by a learned potential (OrbMol-v2) plus a model of solvation, 3 runs (2 to 9 atoms): 12 to 210 s each on 4 vCPUs (AMD EPYC, Intel Xeon)."]}